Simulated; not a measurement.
{"formula": "CdIrF6", "space_group": "R-3", "property": "electric field gradients and quadrupole couplings", "method": {"name": "r²SCAN", "program": "dft", "known_error": "These runs use the DFT code's usual PAW data, as the ground state did."}, "notes": ["The gradients are for atoms at rest. Vzz is the tensor's principal value of largest size. A coupling is the size of eQVzz/h, for the isotope's tabulated quadrupole moment Q (Stone, IAEA, INDC(NDS)-0833, 2021).", "Spin–orbit coupling is left out, which can move the gradients at and beside Ir. In our tests it moved some heavy elements' by next to nothing, and Bi's in Bi₂Se₃ by over half.", "The gradients are those of the magnetic state, whose order, uneven filling of the orbitals or slight distortion can give a site a gradient or an asymmetry that the structure's symmetry forbids. Where it makes a site's atoms differ, the largest is given. An NQR line leaves out the hyperfine field of that order, which would split it.", "The gradient at Ir depends on how its open d shell is filled, which spin–orbit coupling, left out here, can change. In our tests on four salts of Fe with nearly degenerate d orbitals, the splittings were mostly 1.6 to 3 times too large.", "The remaining notes are on the crystal's structure and ground state.", "The magnetic orders were compared without spin–orbit coupling, which is strong on Ir, and can change which is lowest.", "r²SCAN can choose the wrong magnetic order, or give one to a crystal that really has none."], "caution": "The crystal's structure or ground state is in some doubt; see the notes after the results.", "values": {"sites": {"Cd": {"Vzz_1e21_V_per_m2": -1.38, "asymmetry": 0.0}, "Ir": {"Vzz_1e21_V_per_m2": 45.8, "asymmetry": 0.0, "Vzz_axis": "along c", "isotope": "191Ir", "quadrupole_coupling_size_MHz": 903, "highest_NQR_line_MHz": 452}, "F": {"Vzz_1e21_V_per_m2": 17.5, "asymmetry": 0.11}}}, "structure": {"cell": {"a": 5.143, "c": 14.626}, "sites": [["Cd", "3a", 0, 0, 0], ["Ir", "3b", 0, 0, 0.5], ["F", "18f", -0.0081, 0.3008, 0.5784]], "relaxed_in": "r²SCAN", "starting_structure": "a calculated one, made by putting other elements into a structure from the Materials Project or the Crystallography Open Database and relaxing it with the learned potential PET-OMat"}, "ground_state": {"method": "r²SCAN", "program": "dft", "energy_above_hull_meV_per_atom": 0, "magnetic_order": "ferromagnetic", "kind_of_order_is_decided_in_this_method": false}, "notes_on_the_results": {"notes": ["By Löwdin's projections in the DFT code, Ir's d orbitals hold 6.68 electrons, and dxy + dx²−y² − (dxz + dyz)/2 − dz² is +0.62, with z along the axis of Vzz. These counts move charge from anions to cations, so they compare only between sites with like neighbours, and to about 0.03 electron. A positive imbalance makes Vzz more positive, but uneven p orbitals, which aren't counted, often outweigh it.", "The gradient at Ir is less sure than the known error says.", "The remaining notes are on the crystal's structure and ground state.", "The magnetic order is undecided, since the lowest states are too close to rank with confidence.", "The gap depends on the order: in r²SCAN and on the same k-points, another state, with opposed spins and no net moment, has a gap that is 0.09 eV wider.", "Without a U, the gap in r²SCAN of a compound with moments on an open d shell can be several times too narrow.", "We don't give the band gap with spin–orbit coupling, which is in doubt."]}, "run_times": {"this_property": ["r²SCAN single point with electric field gradients (8 atoms, 392 k-points, spin-polarised): 62 s on 4 vCPUs (Intel Xeon).", "r²SCAN single point (8 atoms, 392 k-points, spin-polarised): 48 s on 4 vCPUs (Intel Xeon).", "Together these used 7.3 vCPU-minutes."]}}